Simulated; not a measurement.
{"formula": "KAs4O6I", "space_group": "P6/mmm", "property": "electric field gradients and quadrupole couplings", "method": {"name": "r²SCAN+rVV10", "program": "dft", "known_error": "In our tests on 74 crystals, 83 quadrupole couplings of various elements lay typically 10% from the measured ones, and within 25% four times in five, though small ones can be far off."}, "notes": ["The gradients are for atoms at rest. Vzz is the tensor's principal value of largest size. A coupling is the size of eQVzz/h, for the isotope's tabulated quadrupole moment Q (Stone, IAEA, INDC(NDS)-0833, 2021).", "Spin–orbit coupling is left out, which can move the gradients at and beside I. In our tests it moved some heavy elements' by next to nothing, and Bi's in Bi₂Se₃ by over half.", "The remaining notes are on the crystal's structure and ground state.", "The gap in r²SCAN+rVV10 is typically 20 to 30% too narrow, by our tests."], "caution": "Some of these results are doubtful; see the notes after them.", "values": {"sites": {"K": {"Vzz_1e21_V_per_m2": 1.54, "asymmetry": 0.0, "isotope": "39K", "quadrupole_coupling_size_MHz": 2.24, "highest_NQR_line_MHz": 1.12}, "As": {"Vzz_1e21_V_per_m2": -24.4, "asymmetry": 0.0, "isotope": "75As", "quadrupole_coupling_size_MHz": 183, "highest_NQR_line_MHz": 91.6}, "O": {"Vzz_1e21_V_per_m2": 10.1, "asymmetry": 0.84, "isotope": "17O", "quadrupole_coupling_size_MHz": 6.28, "highest_NQR_line_MHz": 1.7}, "I": {"Vzz_1e21_V_per_m2": 4.7, "asymmetry": 0.0, "Vzz_axis": "along c", "isotope": "127I", "quadrupole_coupling_size_MHz": 78.2, "highest_NQR_line_MHz": 23.5}}}, "structure": {"cell": {"a": 5.276, "c": 9.009}, "sites": [["K", "1a", 0, 0, 0], ["As", "4h", "1/3", "2/3", 0.2837], ["O", "6i", 0.5, 0, 0.1755], ["I", "1b", 0, 0, 0.5]], "relaxed_in": "r²SCAN+rVV10", "starting_structure": "a measured one from the Crystallography Open Database"}, "ground_state": {"method": "r²SCAN+rVV10", "program": "dft", "energy_above_hull_meV_per_atom": 0, "magnetic_order": "none"}, "notes_on_the_results": {"notes": ["By Löwdin's projections, I's p orbital along the axis of Vzz holds 1.83 electrons, and the two across it 1.82 each on average. These counts move charge from anions to cations, so they compare only between sites with like neighbours, and to about 0.03 electron. In our tests an imbalance of under 0.2 electron followed the gradient poorly.", "Where the asymmetry is near 1, Vzz's sign and axis say little."]}, "run_times": {"this_property": ["r²SCAN+rVV10 single point with electric field gradients (12 atoms, 196 k-points): 13 s on 4 vCPUs (AMD EPYC).", "r²SCAN+rVV10 single point (12 atoms, 196 k-points): 14 s on 4 vCPUs (AMD EPYC).", "Together these used 1.8 vCPU-minutes."]}}